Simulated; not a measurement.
{"formula": "EuPtAs", "space_group": "I4_1md", "property": "electric field gradients and quadrupole couplings", "method": {"name": "r²SCAN", "program": "dft", "known_error": "In our tests on 74 crystals, none a known magnet or with a U, 83 quadrupole couplings lay typically 10% from the measured ones, but small ones can be far off, and in four salts with nearly degenerate d orbitals Fe's Mössbauer splittings were mostly 1.6 to 3 times too large."}, "notes": ["The gradients are for atoms at rest. Vzz is the tensor's principal value of largest size. A coupling is the size of eQVzz/h, for the isotope's tabulated quadrupole moment Q (Stone, IAEA, INDC(NDS)-0833, 2021).", "Spin–orbit coupling is left out, which can move the gradients at and beside Eu and Pt. In our tests it moved some heavy elements' by next to nothing, and Bi's in Bi₂Se₃ by over half.", "We haven't compared a gradient at Eu with measurement, so the known error doesn't cover it.", "The remaining notes are on the crystal's structure and ground state.", "r²SCAN can make the volume of a compound of divalent Eu 5% too small. It also binds trivalent Eu too weakly, by about 0.6 eV for each Eu atom beyond its usual error, in our test against measurement.", "r²SCAN puts europium's filled 4f states too high, which often closes a gap.", "r²SCAN can choose the wrong magnetic order in a metal."], "caution": "Some of these results are doubtful; see the notes after them.", "values": {"sites": {"Eu": {"Vzz_1e21_V_per_m2": 1.14, "asymmetry": 0.61, "isotope": "151Eu", "quadrupole_coupling_size_MHz": 24.9, "highest_NQR_line_MHz": 7.03}, "Pt": {"Vzz_1e21_V_per_m2": null}, "As": {"Vzz_1e21_V_per_m2": -6.87, "asymmetry": 0.11, "Vzz_axis": "at right angles to c", "isotope": "75As", "quadrupole_coupling_size_MHz": 51.7, "highest_NQR_line_MHz": 25.9}}}, "structure": {"cell": {"a": 4.215, "c": 14.988}, "sites": [["Eu", "4a", 0, 0, 0], ["Pt", "4a", 0, 0, 0.4166], ["As", "4a", 0, 0, 0.5817]], "relaxed_in": "r²SCAN", "starting_structure": "a calculated one from the Materials Project"}, "ground_state": {"method": "r²SCAN", "program": "dft", "energy_above_hull_meV_per_atom": 0, "magnetic_order": "antiferromagnetic", "kind_of_order_is_decided_in_this_method": false}, "notes_on_the_results": {"notes": ["In 10²¹ V/m², Vzz comes out as +35.4 (asymmetry 0.10) at Pt. That isn't given as a value, since it's what is left of large parts that cancel, on which our codes have disagreed.", "Among the atoms of As, Vzz lies along 4 different directions.", "By Löwdin's projections, As's p orbital along the axis of Vzz holds 1.33 electrons, and the two across it 1.20 each on average. These counts move charge from anions to cations, so they compare only between sites with like neighbours, and to about 0.03 electron. In our tests an imbalance of under 0.2 electron followed the gradient poorly.", "At Eu, a coarser mesh of k-points may change the gradient by up to a quarter, or by 0.04 × 10²¹ V/m² where it is small.", "The gradients are those of the magnetic state, whose order, uneven filling of the orbitals or slight distortion can give a site a gradient or an asymmetry that the structure's symmetry forbids. Where it makes a site's atoms differ, the largest is given. Vzz runs from +1.00 to +1.14 at Eu. An NQR line leaves out the hyperfine field of that order, which would split it.", "The remaining notes are on the crystal's structure and ground state.", "The magnetic order is undecided, since the lowest states are too close to rank with confidence.", "Spin–orbit coupling takes the ground state's density of states at the Fermi level from 0.73 to 1.20 per eV per atom. So large a change may come from a sharp peak, and is then unreliable."]}, "run_times": {"this_property": ["r²SCAN single point with electric field gradients, 2 runs (24 atoms, spin-polarised): 5.5 min (175 k-points) and 15 min (384 k-points) on 16 vCPUs (AMD EPYC).", "r²SCAN single point (24 atoms, 200 k-points, spin-polarised): 6.2 min on 16 vCPUs (AMD EPYC).", "Together these used 7.2 vCPU-hours."]}}